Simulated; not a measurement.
{"formula": "K2MgNp2Se6", "space_group": "C2/m", "property": "refractive index and optical absorption", "method": {"name": "r²SCAN+rVV10 by independent particles, moved to HSE06's gap, without excitons, local fields, phonons or spin–orbit coupling", "program": "dft", "known_error": "We have no test on magnets, and in our tests on 54 other crystals with direct gaps over 1.2 eV, it missed the refractive index measured below the gap by 3% on average."}, "notes": ["In a magnet one shift for all transitions is crude, and those within an ion's own shell, which colour many such crystals, are missing. With Np, spin–orbit coupling could lower the edge by anything from almost nothing to about 1.2 eV, and no value from this spectrum is corrected for that. If p, d or f levels of Np form a band edge, spin–orbit coupling mixes them, which can brighten a weak or forbidden transition, though not one that parity forbids, and can shrink the spread between polarisations. r²SCAN+rVV10 misplaces the f levels of Np, so the transitions from or to them are unreliable.", "Spin–orbit coupling, which is left out, splits a partly filled f shell, and may change the gap and this spectrum markedly.", "The onsets share the error of HSE06's gap. We have no test on such magnets, and in our tests on four magnetic dioxides of actinides HSE06 missed the measured gap by 0.3 eV on average.", "Coordinates of k are in the reciprocal axes of the conventional cell.", "The remaining notes are on the crystal's structure and ground state.", "A partly filled 5f shell has several states in r²SCAN, and a calculation can end in one that is up to 0.1 eV per atom above the lowest, with another gap and another ranking of the magnetic orders.", "The ground state's moments on neptunium are the spins alone, without the orbital moments that spin–orbit coupling brings. The real moments on neptunium, and their order, may be quite different, or they may vanish.", "r²SCAN puts the filled 5f levels of neptunium too high and the empty ones too low, so the real gap may be much wider than r²SCAN's.", "With spin–orbit coupling a gap in r²SCAN+rVV10 is usually too narrow, so it needn't be nearer the real one than the gap without.", "r²SCAN+rVV10 can choose the wrong magnetic order, or give one to a crystal that really has none."], "structure": {"cell": {"a": 7.094, "b": 12.276, "c": 8.028, "beta": 106.93}, "sites": [["K", "4g", 0, 0.1655, 0], ["Mg", "2c", 0, 0, 0.5], ["Np", "4h", 0, 0.3337, 0.5], ["Se", "4i", 0.2622, 0, 0.3005], ["Se", "8j", 0.2324, 0.166, 0.7013]], "relaxed_in": "r²SCAN+rVV10", "starting_structure": "a calculated one from the Alexandria database"}, "values": {"refractive_index_at_long_wavelengths": 2.28, "electronic_permittivity": 5.18, "refractive_index_at_589_nm": 2.44, "refractive_index_at_589_nm_by_polarisation": {"perpendicular to the ab plane": 2.23, "along b": 2.54, "along a": 2.54}, "birefringence_at_long_wavelengths": 0.221, "birefringence_at_589_nm": 0.317, "abbe_number": null, "onset_of_direct_absorption_at_1_per_μm_eV": 2.63, "onset_above_band_gap_eV": 0.09, "onset_of_direct_absorption_at_10_per_μm_eV": 3.09, "direct_absorption_at_589_nm_per_μm": 0, "efficiency_of_an_ideal_solar_cell_0.5_μm_thick_by_direct_absorption_percent": 9.7}, "ground_state": {"method": "r²SCAN+rVV10", "program": "dft", "energy_above_hull_meV_per_atom": 30, "magnetic_order": "antiferromagnetic"}, "notes_on_the_results": {"notes": ["Every transition is moved up by 1.17 eV, which makes the least direct gap 2.60 eV, as in HSE06. The band gap in HSE06 is 2.55 eV, and without phonons nothing is absorbed between the two.", "The transition across r²SCAN+rVV10's least direct gap, at a point near k = (0.67, 0, −0.53), is forbidden or nearly so: its Kane energy 2|p|²/m is under 0.01 eV. The first transition at that point whose mean Kane energy is 1 eV or more lies 2.87 eV higher.", "Some polarisation reaches 1 per μm at 2.61 eV, and at 2.72 eV all of them do, a spread of 0.11 eV. The first polarisation lies at 4° from a and the last perpendicular to the ab plane, 87° apart.", "Up to 10 eV, the mean ε₂, smoothed by 0.1 eV, has peaks of 3.7 at 3.7 eV, 5.8 at 4.5 eV, 7.1 at 5.4 eV and 6.6 at 8.9 eV.", "The mean index rises by 0.2101 from 656 to 486 nm, for an Abbe number of 6.9, which doesn't count, since the crystal absorbs at or near those wavelengths.", "Sunlight (AM1.5G) offers 5.7 mA/cm² above the band gap of 2.55 eV, of which a film 500 nm thick on a mirror, with no reflection at its front, absorbs 4.7 by direct transitions. With only the radiative loss of a perfect absorber with that gap, a film's efficiency would be 9.7%."]}, "run_times": {"this_property": ["HSE06 single point with band energies, 2 runs (11 atoms, 3×3×3 k-mesh, bands at 10 k-points, spin-polarised): 7.9 to 12 min each on 16 vCPUs.", "PBEsol+U single point, 2 runs (11 atoms, 8 k-points, spin-polarised): 7 to 16 s each on 4 vCPUs (AMD EPYC).", "PBEsol+U search for the lowest filling of the orbitals (11 atoms, 8 k-points, spin-polarised, light settings): 66 s on 4 vCPUs (AMD EPYC).", "r²SCAN+rVV10 single point with independent-particle optics, 2 runs (11 atoms, 108 k-points, spin-polarised): 1.9 min (1 k-point for the optics, 42 empty bands) and 21 min (83 empty bands, k·p interpolation between the k-points) on 16 vCPUs.", "Together these used 11 vCPU-hours."]}}